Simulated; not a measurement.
{"formula": "SrCaMnF6", "space_group": "P312", "property": "effective masses", "method": {"name": "r²SCAN+U without spin–orbit coupling or phonons, as the bare bands' conductivity masses, averaged over each edge's carriers at 300 K", "program": "The DFT code and BoltzTraP2 26.3.1"}, "notes": ["A carrier's mass is the harmonic mean over directions.", "The distance to the next band is the least at one k-point, among the states within 0.1 eV of the edge.", "A density-of-states mass is that of one band with both spins which would hold as many carriers.", "The moments are held in their order, which a real crystal may have lost at 300 K. Another order, even of nearly the same energy, can halve or double a heavy mass.", "These masses can depend strongly on the U, and with the same U two codes differed by a quarter in one of our tests. Real carriers in such a crystal may hop as small polarons, which are left out.", "Coordinates of k are in the reciprocal axes of the conventional cell.", "The remaining notes are on the crystal's structure and ground state.", "In our tests on five chlorides and bromides, the gap in r²SCAN with a U was up to 1.5 eV too narrow. We have tested no fluoride, whose gap may be several eV too narrow.", "r²SCAN+U can choose the wrong magnetic order, or give one to a crystal that really has none."], "caution": "Some of these results are doubtful; see the notes after them.", "structure": {"cell": {"a": 5.825, "c": 4.772}, "sites": [["Sr", "1a", 0, 0, 0], ["Ca", "1d", "1/3", "2/3", 0.5], ["Mn", "1e", "2/3", "1/3", 0], ["F", "6l", 0.3672, 0.0116, 0.7609]], "relaxed_in": "r²SCAN+U (U = 1.7 eV on Mn)", "starting_structure": "a calculated one from the Alexandria database"}, "values": {"electron_mass_mₑ": 0.56, "electron_masses_by_direction_mₑ": {"in the ab plane": 0.57, "along c": 0.55}, "electron_density_of_states_mass_mₑ": 0.35, "effective_density_of_conduction_states_at_300_K_per_cm3": 5.2e+18, "conduction_bottom_at": "Γ", "distance_to_the_next_conduction_band_of_its_spin_eV": 2.51, "distance_to_the_conduction_bottom_of_the_other_spin_eV": 0.37, "hole_mass_mₑ": 15, "hole_masses_by_direction_mₑ": {"in the ab plane": 20, "along c": 9.4}, "hole_density_of_states_mass_mₑ": 12, "effective_density_of_valence_states_at_300_K_per_cm3": 1e+21, "valence_top_at": "near k = (0.66, −0.33, 0.16)", "distance_to_the_next_valence_band_of_its_spin_eV": 0.0, "distance_to_the_valence_top_of_the_other_spin_eV": 2.6}, "ground_state": {"method": "r²SCAN+U", "program": "dft", "energy_above_hull_meV_per_atom": 119, "magnetic_order": "ferromagnetic", "kind_of_order_is_decided_in_this_method": false}, "notes_on_the_results": {"notes": ["The remaining notes are on the crystal's structure and ground state.", "The magnetic order is undecided, since the lowest states are too close to rank with confidence.", "The gap depends on the order: in r²SCAN+U and on the same k-points, another state, with opposed spins and no net moment, has a gap that is 0.24 eV wider."], "on_the_method": {"known_error": "We have no test on magnets or on bands as narrow as its holes', whose masses depend strongly on the functional and the U, and whose real carriers often hop as small polarons."}}, "run_times": {"this_property": ["r²SCAN+U single point with band energies, 5 runs (9 atoms, 392 k-points, spin-polarised): from 12 s (bands at 56 k-points) to 38 s (bands at 320 k-points) on 16 vCPUs (AMD EPYC), summing to 1.7 min.", "r²SCAN+U single point with band energies (9 atoms, 392 k-points, bands at 1 k-point, spin-polarised): 23 s on 4 vCPUs (AMD EPYC).", "BoltzTraP2, band interpolation and Boltzmann transport (9 atoms, 4 bands, 203 irreducible k-points): 5 s on 4 vCPUs (AMD EPYC).", "Together these used 29 vCPU-minutes."]}}